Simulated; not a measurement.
{"formula": "Cr4SiSe8", "space_group": "F-43m", "property": "Bader charges", "method": {"name": "r²SCAN, with Bader's analysis of the density", "program": "our DFT code", "known_error": "In our tests on over 100 crystals, our DFT code's and VASP's mean charges of an element differed by 0.01 e in the median, and by about 0.3 e at most, in perchlorates, where our DFT code's match a calculation with all the electrons."}, "notes": ["Sites are numbered by element in the order of the structure's list, and are given only where an element's atoms differ by 0.05 e or more.", "A Bader charge is not an oxidation state: in a salt it's usually smaller, and in an alloy it also counts how the atoms share the space.", "Our own script averages the atoms' charges, and gives any maximum of the density on a bond between two like atoms of a non-metal or metalloid to those atoms.", "The remaining notes are on the crystal's structure and ground state.", "r²SCAN can choose the wrong magnetic order, or give one to a crystal that really has none."], "caution": "The crystal's structure or ground state is in some doubt; see the notes after the results.", "values": {"mean_charges_e": {"Cr": 1.23, "Si": 1.99, "Se": -0.86}, "charges_of_unlike_sites_e": {"Se1": -1.01, "Se2": -0.72}, "mean_basin_volumes_Å3": {"Cr": 10.8, "Si": 10.6, "Se": 28.6}}, "structure": {"cell": {"a": 10.414}, "sites": [["Cr", "16e", 0.3825, 0.3825, 0.3825], ["Si", "4a", 0, 0, 0], ["Se", "16e", 0.1294, 0.1294, 0.1294], ["Se", "16e", 0.6183, 0.6183, 0.6183]], "relaxed_in": "r²SCAN", "starting_structure": "a calculated one, made by putting other elements into a structure from the Materials Project or the Crystallography Open Database and relaxing it with the learned potential PET-OMat"}, "ground_state": {"method": "r²SCAN", "program": "our DFT code", "energy_above_hull_meV_per_atom": 40, "magnetic_order": "antiferromagnetic"}, "notes_on_the_results": {"notes": ["The remaining notes are on the crystal's structure and ground state.", "Without a U, the gap in r²SCAN of a compound with moments on an open d shell can be several times too narrow."]}, "run_times": {"this_property": ["Our DFT code, r²SCAN single point with Bader charges (26 atoms, 216 k-points, spin-polarised): 99 s on 16 vCPUs (AMD EPYC)."]}}